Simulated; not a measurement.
{"formula": "Ca2AuSi2", "space_group": "C2/m", "property": "surface energy and work function", "of": {"face": "(0 1 0)", "termination": "Ca2AuSi2, with Ca2AuSi2 at 2.18 Å beneath it as cut"}, "method": {"name": "r²SCAN on a slab", "program": "dft", "known_error": "In our r²SCAN tests, work functions were 0.2 eV too low on average and up to 0.7 (37 faces of 16 crystals), and five elements' mean surface energies within 21% of measurement; compounds' are untested."}, "notes": ["The surface stress is rough: in our test on one face of a metal, it went from 0.8 to 1.9 N/m with the mesh and the thickness.", "The cut breaks 19.6 Ca–Si (3.06 to 3.29 Å), 7.8 Ca–Au (3.11 to 3.16 Å), 3.9 Au–Si (2.51 Å) and 2.0 Ca–Ca (3.71 Å) bonds per nm², for the two new faces together.", "The slab is bare and stoichiometric. A learned potential (PET-OMat) chose its cut and starting positions, from which r²SCAN relaxed it. A reconstruction may have been missed, and no other thickness was tried.", "The values leave out spin–orbit coupling."], "structure": {"cell": {"a": 10.809, "b": 4.363, "c": 11.009, "beta": 120.81}, "sites": [["Ca", "4i", 0.0465, 0, 0.3396], ["Ca", "4i", 0.1952, 0, 0.1004], ["Au", "4i", 0.2498, 0, 0.6755], ["Si", "4i", 0.3761, 0, 0.4259], ["Si", "4i", 0.4942, 0, 0.1069]], "relaxed_in": "r²SCAN", "starting_structure": "a calculated one from the Alexandria database", "slab": {"atoms": 50, "thickness_A": 10.9, "surface_cell": {"a": 10.78, "b": 10.81, "gamma": 118.7}}}, "values": {"surface_energy_J_per_m2": 1.13, "work_function_eV": 3.3, "tensile_surface_stress_averaged_over_directions_N_per_m": 0.7, "outer_atoms_move_out_from_slab_middle_A": {"Ca": {"least": -0.18, "greatest": 0.04}, "Au": -0.25, "Si": 0.01}}, "ground_state": {"method": "r²SCAN", "program": "dft", "energy_above_hull_meV_per_atom": 18, "magnetic_order": "none"}, "run_times": {"this_property": ["The learned potential PET-OMat, first guess at the structure, which DFT may not use (10 atoms): 13 s on 4 vCPUs (AMD EPYC).", "The learned potential PET-OMat, screening and relaxations of candidate slabs, 3 runs (at most 112 atoms): from 32 s (1 face) to 4.1 min (14 faces) on 16 vCPUs, summing to 5.4 min.", "r²SCAN relaxation in a fixed cell, 2 runs (cell with vacuum, 6 steps): 57 s (30 atoms, 36 k-points) and 62 s (50 atoms, 16 k-points) on 16 vCPUs.", "r²SCAN relaxation in a fixed cell (20 atoms, 81 k-points, cell with vacuum, 5 steps): 3.3 min on 4 vCPUs (Intel Xeon Platinum 8375C).", "r²SCAN single point, 4 runs: from 1.8 min (10 atoms, 936 k-points) to 7.5 min (30 atoms, 78 k-points, cell with vacuum) on 4 vCPUs (Intel Xeon), summing to 17 min.", "r²SCAN single point, 2 runs: 18 s (10 atoms, 900 k-points) and 59 s (50 atoms, 30 k-points, cell with vacuum) on 16 vCPUs (AMD EPYC).", "Together these used 3.7 vCPU-hours.", "These runs were for 3 cuts of its faces together."]}}